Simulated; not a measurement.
{"formula": "AuIn2Te4", "space_group": "P3m1", "property": "Bader charges", "method": {"name": "r²SCAN+rVV10, with Bader's analysis of the density", "program": "our DFT code", "known_error": "In our tests on over 100 crystals, our DFT code's and VASP's mean charges of an element differed by 0.01 e in the median, and by about 0.3 e at most, in perchlorates, where our DFT code's match a calculation with all the electrons."}, "notes": ["Sites are numbered by element in the order of the structure's list, and are given only where an element's atoms differ by 0.05 e or more.", "A Bader charge is not an oxidation state: in a salt it's usually smaller, and in an alloy it also counts how the atoms share the space.", "Our own script averages the atoms' charges, and gives any maximum of the density on a bond between two like atoms of a non-metal or metalloid to those atoms.", "Electrons between the atoms, as in an electride, count as an atom's unless the density has a maximum there.", "The values leave out spin–orbit coupling."], "values": {"mean_charges_e": {"Au": -0.26, "In": 0.84, "Te": -0.35}, "charges_of_unlike_sites_e": {"In1": 0.77, "In2": 0.9, "Te1": -0.48, "Te2": -0.42, "Te3": 0.12, "Te4": -0.64}, "mean_basin_volumes_Å3": {"Au": 28.1, "In": 22.3, "Te": 39.3}}, "structure": {"cell": {"a": 4.306, "c": 14.315}, "sites": [["Au", "1a", 0, 0, 0], ["In", "1b", "1/3", "2/3", 0.3859], ["In", "1c", "2/3", "1/3", 0.7001], ["Te", "1a", 0, 0, 0.2918], ["Te", "1a", 0, 0, 0.8079], ["Te", "1b", "1/3", "2/3", 0.069], ["Te", "1b", "1/3", "2/3", 0.5787]], "relaxed_in": "r²SCAN+rVV10", "starting_structure": "a calculated one from the Alexandria database"}, "ground_state": {"method": "r²SCAN+rVV10", "program": "our DFT code", "energy_above_hull_meV_per_atom": 105, "magnetic_order": "none"}, "run_times": {"this_property": ["Our DFT code, r²SCAN+rVV10 single point with Bader charges (7 atoms, 576 k-points): 45 s on 4 vCPUs (Intel Xeon)."]}}